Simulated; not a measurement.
{"formula": "PtS2", "space_group": "Fd-3m", "property": "relaxed structure and formation energy", "method": {"name": "r²SCAN", "program": "dft", "known_error": "On compounds other than oxides and halides in our tests, it missed measured formation enthalpies by 0.06 eV per atom and volumes by 1.6% on average. Its competing phases and elements may have used any of our builds. Put on one zero, their energies agreed within 0.13 meV per atom in nine of ten, but about one magnetic run in fifty ended in another state."}, "notes": ["A learned potential took the relaxation's first steps, and DFT finished it. No distortion of lower symmetry was looked for, except any that an order of spins or orbitals brings, so the crystal may be unstable against one.", "The values with spin–orbit coupling rest on a further run, with no atom moved. All the others leave it out.", "The hull is built from a list of measured and predicted phases of these elements, in the same method. Most of those were relaxed by a learned potential and then loosely by DFT, which in a few left the potential's cell as it was.", "In our tests the cohesive energies of 22 transition metals missed by 0.4 eV per atom on average, and a compound carries its elements' errors in proportion.", "The formation energy is relative to fcc Pt and orthorhombic S₈.", "The gap in r²SCAN is typically 20 to 30% too narrow, by our tests."], "values": {"formation_energy_eV_per_atom": -0.448, "energy_above_hull_meV_per_atom": 0, "cohesive_energy_eV_per_atom": 4.31, "band_gap_eV": 1.53, "gap_is_direct": false, "least_direct_gap_eV": 1.59, "density_g_per_cm3": 6.89, "volume_Å3_per_atom": 20.83, "magnetic_order": "none", "formation_energy_with_spin_orbit_eV_per_atom": -0.453, "band_gap_with_spin_orbit_eV": 1.49, "least_direct_gap_with_spin_orbit_eV": 1.57, "dimensions_of_bonding": 3, "is_polar": false, "nearest_neighbours_Å": {"Pt–S": 2.39}, "neighbours": {"Pt": "6 S at 2.39 Å [PtS₆ octahedron, angles 84 to 96°]", "S": "3 Pt at 2.39 Å"}, "shortest_distances_of_other_pairs_Å": {"Pt–Pt": 3.54}, "lowest_mixture_of_other_formulas": [{"formula": "PtS", "space_group": "P4_2/mmc", "share_of_atoms": 0.667, "formation_energy_eV_per_atom": -0.546, "structure_is_from": "the Materials Project"}, {"formula": "S", "share_of_atoms": 0.333}], "energy_above_that_mixture_meV_per_atom": -84}, "measured": ["Measured on PtS2 (P-3m1): band gap 0.7 eV (powder, quoted from Hulliger).", "Measured on PtS2 (P-3m1): band gap 0.95 eV.", "Measured on PtS2 (P-3m1): band gap 0.95 eV (layer-type structure).", "Measured on PtS2 (P-3m1): cohesive energy 4.25 eV per atom (heats of formation).", "Measured on PtS2 (P-3m1): density 7.85 g/cm³ (300 K).", "Measured on PtS2 (hexagonal, P-3m1): density 7.66 g/cm³ (powder).", "Measured on PtS2 (P-3m1): formation enthalpy -108.8 kJ/mol.", "Measured on PtS2 (P-3m1): volume 18.26 Å³/atom (diffraction)."], "structure": {"origin_choice": 2, "cell": {"a": 10}, "sites": [["Pt", "16c", 0, 0, 0], ["S", "32e", 0.2385, 0.2385, 0.2385]], "relaxed_in": "r²SCAN", "before_relaxation": {"source": "a calculated one from the Alexandria database", "space_group": "Fd-3m", "origin_choice": 2, "cell": {"a": 10.107}, "sites": [["Pt", "16c", 0, 0, 0], ["S", "32e", 0.2373, 0.2373, 0.2373]]}}, "notes_on_the_results": {"notes": ["Through its 6 S, Pt shares edges with 6 Pt.", "Another structure of this formula, a measured one (COD 1541044) in space group P-3m1, lies 2 meV per atom below the crystal, which counts as a tie, and its volume is about 2% smaller.", "No moments survive from a start with parallel spins.", "The band gap is indirect, from a point near k = (0.54, 0.52, 0) to X. The least direct gap lies at X. Here k is in the reciprocal axes of the conventional cell."]}, "run_times": {"relaxation_and_ground_state": ["The learned potential PET-MAD, first guess at the structure, which DFT may not use (12 atoms): 10 s on 4 vCPUs (Intel Xeon).", "r²SCAN single point, 3 runs (12 atoms): from 5 s (3×3×3 k-mesh) to 11 s (6×6×6 k-mesh) on 4 vCPUs (AMD EPYC), summing to 27 s.", "r²SCAN relaxation (12 atoms, 4×4×4 k-mesh, 5 steps): 9 s on 4 vCPUs (AMD EPYC).", "r²SCAN single point with band energies, 4 runs (12 atoms, 4×4×4 k-mesh): from 7 s (bands at 10 k-points) to 9 s (bands at 21 k-points) on 4 vCPUs (AMD EPYC), summing to 32 s.", "r²SCAN+SOC single point with band energies (12 atoms, 3×3×3 k-mesh, bands at 9 k-points): 15 s on 4 vCPUs (AMD EPYC).", "Together these used 6.2 vCPU-minutes."]}}